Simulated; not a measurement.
{"step": "SiF2I2* → SiFI2* + F*", "face": "PtSi(011)", "about": "Part of a network of reactions for the thermal atomic layer deposition of PtSi on itself. The slab was cut from the crystal at rev-vdW-DF2's lattice (a = 5.657, b = 3.626, c = 5.967 Å), and is 8.2 Å thick, with its lowest 50% of atoms held and Si outermost. In rev-vdW-DF2 it had the lowest surface energy of 37 endings of 9 low-index faces that aren't polar, each in its smallest cell, at chemical potentials midway between those of the film's equilibria with its two neighbouring solids. In rev-vdW-DF2's tests of this slab with Cl, CO and an adatom, a finer k-mesh than the energies' moved an energy of adsorption by up to 0.02 eV (1.4%), and more held layers by 0.11 eV (9.7%), where the percentages are of those energies' mean size.", "method": "Plane-wave PAW DFT in our DFT code. rev-vdW-DF2 made the structures and vibrations, from starts that learned potentials proposed, and r²SCAN+rVV10, optB88-vdW and RPBE are single points on those structures. optB88-vdW is close kin to rev-vdW-DF2, so their agreement shows little, and RPBE has no dispersion, so it binds large fragments too weakly. A star marks what is adsorbed. Each fragment is alone in its cell on a clean face, where a film that grows is crowded and rough. Energies are electronic, with no zero-point energy unless they say so. The slab is Pt48Si48, with its lowest 48 atoms held, in a cell of 1.58 nm² by 27.5 Å, with a dipole correction. Its k-mesh is 2×2 shifted for structures and 2×2 shifted for energies, which are extrapolated from a Gaussian smearing of 0.2 eV. Each energy had a search for lower electronic states. rev-vdW-DF2's also tested for a magnet, and the other methods have spin only where it found one. Wavenumbers are with the slab held still, so by the reduced mass the stretch of a bond to one of its atoms is too low, by up to about half where that atom is much the lighter. Reactants and products are each at their lowest found, and apart, from runs that aren't among those timed here. For a metal complex that any cycle doses, a whole silane, H2, O2, O3 and N2O, that is only among the forms in which it lands from the gas. Free molecules and solids were relaxed in rev-vdW-DF2 too, in cells and meshes of their own, and each method has one cutoff for them and the slab. Atoms count as bonded within 1.22 times the sum of their covalent radii plus 0.1 Å, and hollows of different stacking aren't told apart.", "search": "The learned potential PET-MAD began 36 scans and 80 guesses with the bonds half made, and refined the lowest, which it also tried at 24 other places. Another learned potential climbed from 32 copies of the lowest tops. DFT tried 3 of the lowest paths, and a lower one may exist. Moves between sites and conformers are taken to be faster than the step. One calculator jumped between all these structures, which is the likely cause of any warning on its trajectory's energy.", "known_errors": ["Against 15 barriers of small molecules on Ru, Rh, Ir and NiAl, derived from measurements (three are those of functionals that match molecular beams, one of them RPBE), the mean absolute error was 0.41 eV (46% of the mean size) in rev-vdW-DF2, 0.50 (55%) in r²SCAN+rVV10, 0.35 (39%) in optB88-vdW and 0.16 (18%) in RPBE. On average rev-vdW-DF2 put the 7 from the gas 0.56 eV (77%) too low, the 5 splittings on the surface 0.29 eV (31%) too low and the 3 recombinations 0.28 eV (22%) too high. In rev-vdW-DF2, 29 differences between them of over 0.2 eV (0.87 on average) were 58% off, and 86% had the right sign. So rev-vdW-DF2 missed our pass mark (0.2 eV and 25%, with differences under 50% off and 85% right in sign). RPBE met it. Trends between faces are barely tested. No measured case had a halogen, a precursor or a large ligand, or was on Mo or a silicide.", "A random 162 steps were searched again on PET-MAD alone, about three times as hard and from another seed. In rev-vdW-DF2 its top was over 0.1 eV lower (about 14% of a typical barrier) in 24, and that much higher in 11. Only 10 of the lower ones were converged saddles that lead to the products, and those were at most 0.5 eV lower.", "As a test of the program alone, VASP made r²SCAN+rVV10 single points on the same structures for 1099 steps of smaller fragments without spin. Its barriers differed from our DFT code's by a mean 0.004 eV (0.6% of their mean size), and by at most 0.03."], "outcome": "The top is a saddle that was converged on DFT's forces, with a negative curvature along its mode. DFT relaxations from its two sides gave the structures before and after it. Those could stop at 0.05 eV/Å, so either may be a shelf and no true minimum.", "reaction_energy_eV": {"rev-vdW-DF2": -1.32, "r²SCAN+rVV10": -1.55, "optB88-vdW": -1.27, "RPBE": -1.38, "range": "0.28 eV, 20% of their mean size (0.28 eV without RPBE)", "signs": "agree"}, "in_rev-vdW-DF2": {"apart": {"SiF2I2*": "no bond to the slab", "F*": "F to 1 Si", "SiFI2*": "Si to 1 Si"}, "along_the_path": {"before": {"eV_against_the_top_on_the_structures_mesh": -0.61, "parting_Si2–F3_Å": 1.59, "bonded": "no bond to the slab"}, "top": {"eV_against_the_top_on_the_structures_mesh": 0.0, "parting_Si2–F3_Å": 1.79, "bonded": "F to 1 Si; I to 1 Si"}, "after": {"eV_against_the_top_on_the_structures_mesh": -1.86, "parting_Si2–F3_Å": 2.85, "bonded": "Si to 1 Pt; F to 1 Si; I to 1 Si (×2)"}}, "at_the_top": {"bonds_to_the_slab_Å": {"F3–Si(s)": [1.92], "I4–Si(s)": [2.9]}, "own_bonds_Å": {"F1–Si2": 1.6, "Si2–F3": 1.79, "Si2–I4": 2.67, "Si2–I5": 2.49}, "bader_charge_e": -0.42, "bader_charges_e": {"F1": -0.84, "Si2": 1.85, "F3": -0.92, "I4": -0.14, "I5": -0.37}, "work_function_eV": {"clean": 5.07, "with_it": 5.01}, "largest_move_of_a_slab_atom_Å": 0.18, "wavenumbers_cm-1": "94i 11 18 32 41 65 78 112 140 165 175 291 373 382 841", "structure_Å": "F1 0.00 0.00 4.07; Si2 0.41 1.16 3.04; F3 -0.57 0.55 1.68; I4 2.90 1.21 2.08; I5 -0.84 3.23 3.61; Si(s) -1.01 0.72 -0.18; Si(s) 4.97 1.16 0.05"}}, "notes": ["SiF2I2* is taken as it lands from the gas, with no full bond from its Si to the slab. A form with one may be much lower, and may be the one in which it lands on another face.", "Past the top further bonds part, to give SiFI* + F* + I*, so the path doesn't end at the equation's products, and any backward rate follows only from detailed balance.", "In RPBE the reactant lies above the free molecule at this structure, so that method's rates here mean little."], "run_times": ["a search for a fragment's poses with the learned potential PET-MAD (101 atoms): 356 s on 16 vCPUs (AMD EPYC).", "a search for a step's saddles with the learned potential PET-MAD (101 atoms): 5,561 s on 16 vCPUs (AMD EPYC).", "rev-vdW-DF2 search for a saddle and its ends in our DFT code, with the learned potential PET-MAD choosing the steps, 3 runs (101 atoms): 1,027 to 4,210 s each on 16 vCPUs (AMD EPYC, Intel Xeon).", "rev-vdW-DF2 relaxation of a slab in our DFT code (96 atoms): 43 s on 16 vCPUs (AMD EPYC).", "rev-vdW-DF2 single point on a slab in our DFT code, with a search for lower electronic states, 3 runs (96 to 101 atoms): 36 to 480 s each on 16 vCPUs (AMD EPYC, Intel Xeon).", "r²SCAN+rVV10 single point on a slab in our DFT code, with a search for lower electronic states, 2 runs (96 to 101 atoms): 139 to 346 s each on 16 vCPUs (AMD EPYC).", "optB88-vdW single point on a slab in our DFT code, with a search for lower electronic states, 2 runs (96 to 101 atoms): 39 to 73 s each on 16 vCPUs (AMD EPYC, Intel Xeon).", "RPBE single point on a slab in our DFT code, with a search for lower electronic states, 2 runs (96 to 101 atoms): 25 to 62 s each on 16 vCPUs (AMD EPYC, Intel Xeon).", "searches for saddles and their ends with a learned potential, and not DFT (101 atoms): 48 s on one shared H100.", "rev-vdW-DF2 relaxation of a held top in our DFT code, with the learned potential PET-MAD choosing the steps (101 atoms): 246 s on 16 vCPUs (Intel Xeon).", "rev-vdW-DF2 force constants of an adsorbate by finite differences in our DFT code (101 atoms): 599 s on 16 vCPUs (AMD EPYC)."]}